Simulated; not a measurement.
{"formula": "AgXeF9", "space_group": "I4/m", "property": "Bader charges", "method": {"name": "r²SCAN+rVV10, with Bader's analysis of the density", "program": "our DFT code", "known_error": "In our tests on over 100 crystals, our DFT code's and VASP's mean charges of an element differed by 0.01 e in the median, and by about 0.3 e at most, in perchlorates, where our DFT code's match a calculation with all the electrons."}, "notes": ["Sites are numbered by element in the order of the structure's list, and are given only where an element's atoms differ by 0.05 e or more.", "A Bader charge is not an oxidation state: in a salt it's usually smaller, and in an alloy it also counts how the atoms share the space.", "Our own script averages the atoms' charges, and gives any maximum of the density on a bond between two like atoms of a non-metal or metalloid to those atoms.", "The values leave out spin–orbit coupling.", "The remaining notes are on the crystal's structure and ground state.", "r²SCAN+rVV10 puts Cu's and Ag's filled d levels too high, so such a compound's gap is typically 1 to 2 eV too narrow, and can close."], "structure": {"cell": {"a": 5.499, "c": 20.096}, "sites": [["Ag", "4c", 0, 0.5, 0], ["Xe", "4e", 0, 0, 0.1545], ["F", "4e", 0, 0, 0.2467], ["F", "16i", 0.137, 0.3035, 0.1743], ["F", "16i", 0.1616, 0.6963, 0.0657]], "relaxed_in": "r²SCAN+rVV10", "starting_structure": "a calculated one from the Materials Project"}, "values": {"mean_charges_e": {"Ag": 1.55, "Xe": 3.4, "F": -0.55}, "charges_of_unlike_sites_e": {"F1": -0.52, "F2": -0.53, "F3": -0.58}, "mean_basin_volumes_Å3": {"Ag": 14.0, "Xe": 10.8, "F": 13.7}}, "ground_state": {"method": "r²SCAN+rVV10", "program": "our DFT code", "energy_above_hull_meV_per_atom": 0, "magnetic_order": "none"}, "notes_on_the_results": {"notes": ["The basins leave out 3% of the cell, where the density is under 0.001 electrons per bohr³."]}, "run_times": {"this_property": ["Our DFT code, r²SCAN+rVV10 single point with Bader charges (22 atoms, 128 k-points): 18 s on 16 vCPUs (AMD EPYC)."]}}